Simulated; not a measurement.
{"formula": "Pb(SH)Br", "space_group": "C2/m", "property": "effective masses", "method": {"name": "r²SCAN+rVV10 without spin–orbit coupling or phonons, as the bare bands' conductivity masses, averaged over each edge's carriers at 300 K", "program": "The DFT code and BoltzTraP2 26.3.1", "known_error": "Without spin–orbit coupling, masses in compounds of Tl, Pb, Bi, Po or At can be far off, and in our tests on two lead chalcogenides were about four times the measured ones or more."}, "notes": ["A carrier's mass is the harmonic mean over directions.", "The distance to the next band is the least at one k-point, among the states within 0.1 eV of the edge.", "Spin–orbit coupling on its heavy atoms can change the masses markedly.", "Coordinates of k are in the reciprocal axes of the conventional cell.", "The remaining notes are on the crystal's structure and ground state.", "Without spin–orbit coupling, the gap in r²SCAN+rVV10 of a halide of Tl or Pb is typically about 10% too narrow.", "With spin–orbit coupling a gap in r²SCAN+rVV10 is usually too narrow, so it needn't be nearer the real one than the gap without."], "values": {"electron_mass_mₑ": 0.54, "electron_masses_by_direction_mₑ": {"at 5° from [10−1]": 0.38, "along b": 0.4, "at 21° from the normal to the ab plane": 2.6}, "electron_density_of_states_mass_mₑ": 0.81, "effective_density_of_conduction_states_at_300_K_per_cm3": 1.8e+19, "conduction_bottom_at": "zone-boundary point k = (1, 0, 0)", "distance_to_the_next_conduction_band_eV": 0.98, "hole_mass_mₑ": 1.2, "hole_masses_by_direction_mₑ": {"along b": 0.7, "at 10° from c": 1.4, "at 10° from the normal to the bc plane": 2.8}, "hole_density_of_states_mass_mₑ": 4.7, "effective_density_of_valence_states_at_300_K_per_cm3": 2.5e+20, "valence_top_at": "near k = (0.56, 0.13, 0.19)", "distance_to_the_next_valence_band_eV": 0.16}, "structure": {"cell": {"a": 11.459, "b": 4.27, "c": 8.615, "beta": 117.42}, "sites": [["Pb", "4i", 0.1787, 0, 0.2031], ["H", "4i", 0.0839, 0, 0.632], ["S", "4i", 0.1783, 0, 0.5804], ["Br", "4i", 0.4098, 0, 0.1291]], "relaxed_in": "r²SCAN+rVV10", "starting_structure": "a calculated one, made by putting other elements into a structure from the Materials Project or the Crystallography Open Database and relaxing it with the learned potential PET-OMat"}, "ground_state": {"method": "r²SCAN+rVV10", "program": "dft", "energy_above_hull_meV_per_atom": 7, "magnetic_order": "none"}, "run_times": {"this_property": ["r²SCAN+rVV10 single point with band energies, 5 runs (8 atoms, 60 k-points): from 6 s (bands at 85 k-points) to 10 s (bands at 320 k-points) on 16 vCPUs, summing to 35 s.", "r²SCAN+rVV10 single point with band energies (8 atoms, 60 k-points, bands at 1 k-point): 13 s on 4 vCPUs (Intel Xeon).", "BoltzTraP2, band interpolation and Boltzmann transport (8 atoms, 4 bands, 612 irreducible k-points): 10 s on 4 vCPUs (AMD EPYC).", "Together these used 11 vCPU-minutes."]}}